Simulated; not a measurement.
{"formula": "Zn2MnSe3", "space_group": "Cc", "property": "orbital make-up of the electronic states", "method": {"name": "r²SCAN, with Löwdin's projections of the states", "program": "our DFT code", "known_error": "In our tests on 61 crystals, our DFT code and VASP agreed within 0.05 eV on a centre and 1 point on a share nine times in ten, but another choice of orbitals often changes a share by 10 to 60% of itself, and typically moves a centre by 0.1 eV, or by 0.3 for an early metal's d and 0.7 for a metal's p."}, "notes": ["Our DFT code projects the states on free atoms' orbitals, made orthogonal by Löwdin's method, and our own script averages over energy, so counts and shares are approximate.", "A shell's centre is the mean energy of the middle 80% of its filled states, over all its element's atoms, and its marks are the means around their 10% and 90% points. Its count includes its share of the bonds, so a formally empty shell has one too.", "In our tests against measurement (in arXiv:1505.05245 and arXiv:2007.11150), r²SCAN put the d states of Zn and Cd 1.6 to 3.2 eV too high.", "Energies are from the valence-band top, and states are counted down to −12 eV, or −17 for Zn 3d and Se 4p. A shell may have gaps between its marks, so its centre is a mean and needn't be a level. Weight in a distant band can pull a mark far out, and the centre too.", "The shares of the highest filled and the lowest empty state are means over any states that are degenerate with them. Those within 0.3 eV can differ, since a flatter band nearby can outweigh that state.", "These states are calculated without spin–orbit coupling, which would split Se 4p.", "The remaining notes are on the crystal's structure and ground state.", "r²SCAN can choose the wrong magnetic order, or give one to a crystal that really has none."], "caution": "Some of these results are doubtful; see the notes after them.", "values": {"filled_shells": {"Zn 3d": {"electrons_per_atom": 10.0, "centre_eV": -6.43, "lower_mark_eV": -6.6, "upper_mark_eV": -6.0}, "Mn 3d": {"electrons_per_atom": 5.3, "centre_eV": -2.48, "lower_mark_eV": -3.6, "upper_mark_eV": -0.7}, "Se 4p": {"electrons_per_atom": 5.1, "centre_eV": -2.49, "lower_mark_eV": -5.0, "upper_mark_eV": -0.7}}, "shares_within_0.3_eV_of_the_valence_band_top_percent": {"Se 4p": 72, "Mn 3d": 22, "Zn 3d": 3, "the rest": 4}, "shares_within_0.3_eV_of_the_conduction_band_bottom_percent": {"Mn 3d": 9, "Se 4p": 5, "the rest": 85}, "shares_of_the_highest_filled_state_percent": {"Se 4p": 72, "Mn 3d": 22, "Zn 3d": 3, "the rest": 3}, "shares_of_the_lowest_empty_state_percent": {"Se 4p": 2, "the rest": 97}}, "structure": {"cell": {"a": 7.024, "b": 12.175, "c": 6.989, "beta": 109.31}, "sites": [["Zn", "4a", -0.0001, 0.0835, -0.0004], ["Zn", "4a", 0, 0.2474, 0.5], ["Mn", "4a", 0.0007, 0.4165, 0.9994], ["Se", "4a", 0.1184, 0.0822, 0.3721], ["Se", "4a", 0.1285, 0.2461, 0.8731], ["Se", "4a", 0.1297, 0.412, 0.3807]], "relaxed_in": "r²SCAN", "starting_structure": "a calculated one from the Alexandria database"}, "ground_state": {"method": "r²SCAN", "program": "our DFT code", "energy_above_hull_meV_per_atom": 10, "magnetic_order": "antiferromagnetic"}, "notes_on_the_results": {"notes": ["The rest of the states lies in shells that aren't named, such as most elements' outer s, or in no orbital, as between the atoms. At the conduction-band bottom it is so large that the named shells are a poor description. Most metals' empty p shells aren't projected on, so their neighbours' counts and shares take in part of that weight.", "The remaining notes are on the crystal's structure and ground state.", "Without a U, the gap in r²SCAN of a compound with moments on an open d shell can be several times too narrow."]}, "run_times": {"this_property": ["Our DFT code, r²SCAN single point with density of states (24 atoms, 48 k-points, 360-point k-mesh for the density of states, spin-polarised): 6.4 min on 16 vCPUs (AMD EPYC)."]}}